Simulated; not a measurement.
{"material": "amorphous Sn₅₆Al₃₉In₅ oxide", "nominal_atomic_percent": {"Al": 14.03, "In": 1.8, "O": 64.03, "Sn": 20.14}, "how_its_cells_were_made": "The learned potential PET-MAD-S 1.6 cooled 6 melts of about 100 atoms (starting temperature 3300 to 3700 K) at 74 to 82 K/ps, with its pressure corrected to DFT's, to 45% of their starting temperature, and then to 300 K in a few ps. VASP, in r²SCAN+rVV10 without spin, then relaxed each glass's atoms and volume at 0 K. Springs kept the hot anions from pairing. So fast a quench leaves more disorder than a real glass has, and the composition may really crystallise or unmix.", "cell": "Number 2 of 6. One cell's values scatter about the glass's.", "atoms_in_the_cell": {"Al": 14, "In": 2, "O": 64, "Sn": 20}, "structure": {"method": "A learned potential's quench, last relaxed in r²SCAN+rVV10 by our DFT code.", "cubic_cell_side_angstrom": 10.607, "positions_angstrom": {"Al": [[7.34, 5.38, 6.16], [2.52, 10.02, 10.03], [2.59, 7.02, 0.46], [5.67, 7.57, 1.32], [0.1, 5.57, 1.19], [2.33, 6.88, 6.72], [9.18, 1.27, 1.48], [9.08, 2.55, 6.79], [9.36, 3.45, 9.74], [1.8, 0.28, 2.64], [0.1, 7.87, 2.61], [5.62, 9.56, 9.47], [7.75, 8.02, 4.17], [9.88, 5.59, 7.61]], "In": [[2.23, 4.56, 8.78], [5.38, 5.58, 3.9]], "O": [[8.36, 10.47, 0.72], [3.73, 7.92, 5.7], [3.72, 4.73, 3.15], [0.27, 2.06, 6.77], [5.59, 4.76, 5.8], [3.01, 3.11, 7.38], [6.86, 6.82, 5.11], [10.57, 6.04, 2.94], [9.29, 3.95, 8.03], [1.03, 1.18, 4.24], [7.08, 8.18, 2.54], [0.34, 1.55, 1.86], [5.48, 3.62, 1.12], [1.11, 6.12, 10.39], [10.02, 9.65, 9.09], [3.22, 10.1, 3.44], [4.25, 7.48, 0.17], [2.87, 2.11, 2.63], [5.12, 8.02, 8.39], [4.73, 7.32, 2.9], [6.26, 1.81, 7.08], [1.83, 8.48, 10.3], [3.32, 2.59, 10.45], [8.64, 1.38, 5.27], [3.41, 5.27, 10.51], [9.33, 4.69, 0.49], [3.95, 1.97, 5.23], [1.66, 3.91, 4.87], [3.48, 5.97, 7.85], [8.91, 1.05, 7.77], [2.25, 0.26, 0.91], [0.68, 3.46, 9.59], [9.99, 7.47, 1.04], [5.94, 9.15, 0.55], [2.28, 0.23, 6.63], [7.5, 3.28, 10.05], [7.21, 4.84, 3.1], [2.0, 7.47, 2.16], [1.0, 5.58, 7.14], [7.27, 9.22, 8.68], [10.44, 9.56, 6.09], [6.89, 6.23, 7.69], [6.4, 6.14, 0.37], [8.21, 2.67, 1.99], [0.64, 9.57, 2.95], [9.45, 8.24, 3.89], [1.66, 6.89, 4.98], [5.46, 9.84, 6.64], [5.9, 10.28, 3.92], [9.9, 3.71, 4.0], [8.64, 0.33, 3.0], [1.34, 4.12, 1.59], [6.22, 2.19, 4.27], [5.5, 1.02, 1.64], [9.64, 1.74, 10.34], [1.51, 0.59, 9.12], [5.22, 3.97, 8.7], [3.97, 10.15, 9.09], [9.23, 5.91, 5.98], [6.29, 0.72, 9.59], [7.7, 9.24, 5.58], [7.98, 3.72, 5.88], [9.46, 6.83, 8.67], [1.95, 8.35, 7.65]], "Sn": [[10.6, 7.86, 9.8], [0.33, 0.1, 7.56], [0.98, 2.99, 3.2], [0.24, 5.46, 4.84], [6.7, 8.16, 7.06], [6.85, 10.16, 2.05], [9.91, 10.26, 4.39], [5.57, 2.47, 10.09], [6.73, 0.53, 5.61], [1.31, 1.9, 10.61], [3.58, 9.41, 7.17], [4.58, 1.2, 3.41], [2.06, 2.11, 5.91], [7.98, 3.04, 3.95], [7.39, 4.46, 1.1], [5.04, 6.11, 9.23], [8.32, 0.18, 9.39], [3.48, 3.91, 1.42], [4.92, 3.19, 6.74], [3.08, 8.06, 3.77]]}}, "density": {"method": "The volume that VASP's r²SCAN+rVV10 gave after the learned potential's quench.", "known_error": "It was 4% from the measured density (root mean square) in 45 oxide glasses and dense films.", "g_per_cm3": 5.57}, "thermal_conductivity": {"method": "Calculated by the harmonic theory of Allen and Feldman, in r²SCAN+rVV10 without spin, by our plane-wave PAW DFT code. That relaxed the cell's atoms again at its volume, to 0.003 eV/Å, and found its force constants by perturbation theory, at 500 eV and Γ. They were interpolated to 4×4×4 wavevectors, with the long-ranged forces of the Born charges. A mode's diffusivity sums its couplings to the others by the heat flux, and we gave that sum's delta function a Gaussian's standard deviation of 1.3 meV, which is four spacings of the lower half of the modes. The modes have Bose–Einstein statistics, and the structure is frozen at every temperature. Anharmonicity, the long free paths of sound waves, any electrons' heat and a film's interfaces are left out.", "known_error": "It usually reads low, and it failed its check on films. For about 55 bulk oxide glasses at room temperature, it gave a median 0.8 of the measured value, and 0.65 to 1.1 for eight in ten. About a quarter of those were measured as diffusivities, which we multiplied by our own heat capacities. For 19 oxide and nitride films the median was 0.8 too, but that range was 0.5 to 1.6, and it predicted the changes between one laboratory's films no better than assuming none. In–Zn and In–Ga–Zn oxides read 0.45 to 0.75, and no oxide of Hf or Zr could be checked. Other temperatures are nearly unchecked, and the cold values can be much lower still, as Si₃N₄'s was at 100 K.", "at_300_k_w_per_m_k": 0.875, "along_x_y_and_z_at_300_k_w_per_m_k": [0.866, 0.881, 0.877], "by_temperature_w_per_m_k": {"100 K": 0.414, "150 K": 0.585, "200 K": 0.714, "250 K": 0.807, "300 K": 0.875, "400 K": 0.959, "500 K": 1.01, "600 K": 1.04}}, "dielectric_response": {"method": "Perturbation theory in r²SCAN+rVV10 by our DFT code, on a shifted 2×2×2 mesh, with the ions' part from the harmonic modes at Γ. One soft mode can dominate that part in a cell.", "known_error": "These weren't themselves checked against measurements. In 356 oxide cells both constants were a median 2% above those of a method in VASP, whose static constant erred by about 25% against measured oxides. That one was 1.6 to 1.8 times too high for five of nine films with much La or Zr, and only 0.4 to 0.6 of the four highest measured constants, those of Nb₂O₅, SrTa₂O₆, LaLuO₃ and a bismuth borate.", "electronic_dielectric_constant": 3.82, "static_dielectric_constant": 13.9, "mean_born_charges_e": {"Al": 2.92, "In": 3.31, "O": -2.01, "Sn": 4.04}}, "run_times": ["r²SCAN+rVV10 relaxation, perturbation theory with a field and Allen–Feldman sums in our DFT code (100 atoms): 513 s on 16 vCPUs (AMD EPYC)."]}